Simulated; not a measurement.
{"material": "WTeSe on Bi₂Se₃", "family": "stacked monolayers of unlike semiconductors", "design": {"first": "Bi2Se3", "second": "WTeSe"}, "what": "The band offsets of one monolayer on another. The barrier for an electron is the second sheet's conduction edge less the first's, and for a hole the first's valence edge less the second's. Where a sheet's two faces are of different elements, the one named last faces the other sheet. A polar sheet's free structure may be given either way up. No sheet's stability was tested. Structures are Cartesian, in Å.", "method": "The programs are VASP 6.6.1 (our patched build r9) and our DFT code, both without spin polarisation. Each free sheet is relaxed in r²SCAN+rVV10 in VASP, within its structure type, after a rough relaxation in PBEsol. Its band edges against the vacuum are from HSE06 in VASP, plus a shift by spin–orbit coupling. Its r²SCAN edges, which are given for comparison, are also VASP's, without the coupling. For Bi₂Se₃, the spin–orbit shift is the difference between HSE06's bands with and without the coupling, in our DFT code. That sheet's bands are then interpolated onto a finer k-mesh, with the help of r²SCAN's bands with the coupling, also from our DFT code. For WTeSe, the spin–orbit shift is from r²SCAN in VASP. The rise in the vacuum level across WTeSe is from HSE06 in VASP, without the coupling. A slightly strained common cell gives the spacing, the binding and the dipole that joining makes, which is added to the offsets. The stack is relaxed in r²SCAN+rVV10 in VASP, with no dipole correction, and then in our DFT code, with a dipole correction, to forces of 0.03 eV/Å. Its binding and dipole are from single points in r²SCAN+rVV10 in our DFT code, with a dipole correction and without spin–orbit coupling. The common cell stands for a twisted or incommensurate stack, on which the spacing and binding depend. The sheets' mixing of states and screening of each other are left out, as are excitons, and an alloy is one ordered cell. The check against measurements used only VASP, with spin–orbit shifts from r²SCAN, so the steps in our DFT code are untested against measurement.", "check_against_measurements": {"summary": "No barrier for electrons was scored against a measurement in this family. Five between dichalcogenides of Mo, W or Pt were missed by 0.07 eV on average (Baranowski 2017, Li 2021, Catanzaro 2023, Zhao 2024, Zhang 2025). The one that was found for another sheet, from MoS₂ into BN, is converted from two measurements for holes that disagree (Xing 2020, Huberich 2026), and the calculation is 1.3 eV under their mean. The barrier for holes failed its check, mostly through doubtful measurements that it missed by up to 2.8 eV, as from WSe₂ into SnS₂ (Zribi 2019). It was 0.4 to 0.5 eV too small into BN from three dichalcogenides (Ulstrup 2019, Sushko 2020, Magorrian 2022), and 0.4 too large from MoSe₂ into PbI₂ (Xiao 2020). From WS₂ into GaS it is 0.97 eV, against 0.58 for stoichiometric GaS and 0.92 for a sulphur-poor film (Lu 2021). The least change below is a guess from those misses. No binding energy was checked.", "properties": {"barrier for electrons": {"bar": "unchecked", "least_change_taken_as_resolved": "0.6 eV"}}, "failed": {"barrier for holes": "an error in a change of 1.12 eV, against a bar of 0.35 and 1.07 for predicting no change, mostly through three doubtful measurements among nine"}}, "caution": "Some of these results are doubtful; see the notes after them.", "first": {"name": "Bi2Se3", "formula": "Bi2Se3", "structure_type": "five planes, like Bi₂Te₃", "edges_against_the_facing_vacuum_eV": {"r2SCAN": {"valence": -6.202, "conduction": -4.97}, "HSE06": {"valence": -6.421, "conduction": -4.964}, "HSE06_with_spin_orbit_shift": {"valence": -6.317, "conduction": -5.525}}, "edges_in_this_cell's_zone": ["0.41 Å⁻¹ from Γ", "Γ"], "gap_eV": 0.792, "least_direct_gap_eV": 1.094, "vacuum_rise_from_far_to_facing_side_eV": -0.0, "before_relaxing": {"symbols": ["Se", "Bi", "Se", "Bi", "Se"], "cell": [[4.23, 0.0, 0.0], [-2.115, 3.663287, 0.0], [0.0, 0.0, 19.64]], "positions": [[0.0, 0.0, 7.0], [0.0, 2.442192, 8.41], [2.115, 1.221096, 9.82], [0.0, 0.0, 11.23], [0.0, 2.442192, 12.64]]}, "relaxed": {"symbols": ["Se", "Bi", "Se", "Bi", "Se"], "cell": [[4.131116, 0.0, 0.0], [-2.065558, 3.577652, 0.0], [0.0, 0.0, 21.00581]], "positions": [[0.0, 0.0, 7.0], [0.0, 2.385101, 8.558279], [2.065558, 1.192551, 10.502905], [-0.0, 0.0, 12.447531], [0.0, 2.385101, 14.00581]]}}, "second": {"name": "WTeSe", "formula": "WTeSe", "structure_type": "trigonal prisms, like MoS₂", "edges_against_the_facing_vacuum_eV": {"r2SCAN": {"valence": -5.487, "conduction": -4.011}, "HSE06": {"valence": -5.675, "conduction": -3.876}, "HSE06_with_spin_orbit_shift": {"valence": -5.42, "conduction": -3.926}}, "edges_in_this_cell's_zone": ["K", "K"], "gap_eV": 1.493, "least_direct_gap_eV": 1.493, "vacuum_rise_from_far_to_facing_side_eV": 0.772, "before_relaxing": {"symbols": ["Se", "W", "Te"], "cell": [[3.3667, 0.0, 0.0], [-1.68335, 2.915648, 0.0], [0.0, 0.0, 17.626594]], "positions": [[-0.0, 1.943765, 7.0], [0.0, 0.0, 8.681272], [-0.0, 1.943765, 10.626594]]}, "relaxed": {"symbols": ["Se", "W", "Te"], "cell": [[3.420132, 0.0, 0.0], [-1.710066, 2.961921, 0.0], [0.0, 0.0, 17.471381]], "positions": [[-0.0, 1.974614, 7.0], [-0.0, 0.0, 8.614194], [-0.0, 1.974614, 10.471381]]}}, "alignment": "type III, with the conduction edge of Bi₂Se₃ 0.01 eV below the valence edge of WTeSe", "barriers_from_first_into_second_eV": {"electron": 1.498, "hole": -0.797}, "stack": {"principal_strains": [[-0.0025, -0.0025], [0.0025, 0.0025]], "spacing_A": 3.36, "rigid_binding_meV_per_A2": 15.38, "rise_of_second_sheet_by_the_dipole_eV": -0.1, "before_relaxing": {"symbols": ["Se", "Bi", "Se", "Bi", "Se", "Se", "Bi", "Se", "Bi", "Se", "Se", "Bi", "Se", "Bi", "Se", "Se", "Bi", "Se", "Bi", "Se", "Se", "Bi", "Se", "Bi", "Se", "Se", "Bi", "Se", "Bi", "Se", "Se", "Bi", "Se", "Bi", "Se", "Se", "Bi", "Se", "Bi", "Se", "Se", "Bi", "Se", "Bi", "Se", "Se", "W", "Te", "Se", "W", "Te", "Se", "W", "Te", "Se", "W", "Te", "Se", "W", "Te", "Se", "W", "Te", "Se", "W", "Te", "Se", "W", "Te", "Se", "W", "Te", "Se", "W", "Te", "Se", "W", "Te", "Se", "W", "Te", "Se", "W", "Te"], "cell": [[12.362443, 0.0, 0.0], [-6.181222, 10.706191, 0.0], [0.0, 0.0, 27.753191]], "positions": [[0.0, 0.0, 7.0], [-0.0, 2.379153, 8.558279], [2.060407, 1.189577, 10.502905], [0.0, 0.0, 12.447531], [-0.0, 2.379153, 14.00581], [-2.060407, 3.56873, 7.0], [-2.060407, 5.947883, 8.558279], [-0.0, 4.758307, 10.502905], [-2.060407, 3.56873, 12.447531], [-2.060407, 5.947883, 14.00581], [-4.120815, 7.13746, 7.0], [-4.120815, 9.516614, 8.558279], [-2.060407, 8.327038, 10.502905], [-4.120815, 7.13746, 12.447531], [-4.120815, 9.516614, 14.00581], [4.120814, 0.0, 7.0], [4.120814, 2.379153, 8.558279], [6.181222, 1.189577, 10.502905], [4.120814, 0.0, 12.447531], [4.120814, 2.379153, 14.00581], [2.060407, 3.56873, 7.0], [2.060407, 5.947883, 8.558279], [4.120814, 4.758307, 10.502905], [2.060407, 3.56873, 12.447531], [2.060407, 5.947883, 14.00581], [-0.0, 7.13746, 7.0], [-0.0, 9.516614, 8.558279], [2.060407, 8.327038, 10.502905], [-0.0, 7.13746, 12.447531], [-0.0, 9.516614, 14.00581], [8.241629, 0.0, 7.0], [8.241629, 2.379153, 8.558279], [10.302036, 1.189577, 10.502905], [8.241629, 0.0, 12.447531], [8.241629, 2.379153, 14.00581], [6.181221, 3.56873, 7.0], [6.181221, 5.947883, 8.558279], [8.241629, 4.758307, 10.502905], [6.181221, 3.56873, 12.447531], [6.181221, 5.947883, 14.00581], [4.120814, 7.13746, 7.0], [4.120814, 9.516614, 8.558279], [6.181221, 8.327038, 10.502905], [4.120814, 7.13746, 12.447531], [4.120814, 9.516614, 14.00581], [8.868614, 1.268071, 17.28181], [10.29505, 2.640659, 18.896004], [8.868614, 1.268071, 20.753191], [6.491221, 3.73873, 17.28181], [7.917657, 5.111319, 18.896004], [6.491221, 3.73873, 20.753191], [5.540264, 0.444518, 17.28181], [6.9667, 1.817106, 18.896004], [5.540264, 0.444518, 20.753191], [4.113828, 6.20939, 17.28181], [5.540264, 7.581978, 18.896004], [4.113828, 6.20939, 20.753191], [3.162871, 2.915177, 17.28181], [4.589307, 4.287766, 18.896004], [3.162871, 2.915177, 20.753191], [-3.969308, 10.327155, 17.28181], [3.63835, 0.993553, 18.896004], [-3.969308, 10.327155, 20.753191], [1.736435, 8.680049, 17.28181], [3.162871, 10.052638, 18.896004], [1.736435, 8.680049, 20.753191], [0.785478, 5.385837, 17.28181], [2.211914, 6.758425, 18.896004], [0.785478, 5.385837, 20.753191], [-0.165479, 2.091624, 17.28181], [1.260957, 3.464213, 18.896004], [-0.165479, 2.091624, 20.753191], [5.064786, 9.503602, 17.28181], [0.31, 0.17, 18.896004], [5.064786, 9.503602, 20.753191], [-1.591915, 7.856496, 17.28181], [-0.165479, 9.229084, 18.896004], [-1.591915, 7.856496, 20.753191], [9.819572, 4.562283, 17.28181], [-1.116436, 5.934872, 18.896004], [9.819572, 4.562283, 20.753191], [7.442179, 7.032943, 17.28181], [-3.493829, 8.405531, 18.896004], [7.442179, 7.032943, 20.753191]]}, "relaxed": {"symbols": ["Se", "Bi", "Se", "Bi", "Se", "Se", "Bi", "Se", "Bi", "Se", "Se", "Bi", "Se", "Bi", "Se", "Se", "Bi", "Se", "Bi", "Se", "Se", "Bi", "Se", "Bi", "Se", "Se", "Bi", "Se", "Bi", "Se", "Se", "Bi", "Se", "Bi", "Se", "Se", "Bi", "Se", "Bi", "Se", "Se", "Bi", "Se", "Bi", "Se", "Se", "W", "Te", "Se", "W", "Te", "Se", "W", "Te", "Se", "W", "Te", "Se", "W", "Te", "Se", "W", "Te", "Se", "W", "Te", "Se", "W", "Te", "Se", "W", "Te", "Se", "W", "Te", "Se", "W", "Te", "Se", "W", "Te", "Se", "W", "Te"], "cell": [[12.362443, 0.0, 0.0], [-6.181222, 10.706191, 0.0], [0.0, 0.0, 27.904533]], "positions": [[0.002965, 0.001291, 7.036282], [3e-06, 2.381004, 8.59499], [2.060845, 1.189747, 10.546088], [-0.006142, -0.003683, 12.458459], [0.010497, 2.390843, 14.011185], [-2.060737, 3.564556, 7.03281], [-2.059095, 5.94846, 8.593247], [0.006251, 4.761427, 10.543865], [-2.062038, 3.582012, 12.470104], [-2.05474, 5.955336, 14.05593], [8.246679, 7.140252, 7.03012], [-4.118913, 9.514938, 8.594223], [-2.056369, 8.317666, 10.542585], [8.238262, 7.1301, 12.479619], [-4.131625, 9.49347, 14.031642], [4.121222, 0.003262, 7.033123], [4.121528, 2.380477, 8.592256], [6.169503, 1.19034, 10.536089], [4.1264, -0.009766, 12.480117], [4.13776, 2.365446, 14.042703], [2.05502, 3.572006, 7.033891], [2.06143, 5.951459, 8.594202], [4.124697, 4.769048, 10.529783], [2.073781, 3.573008, 12.467229], [2.076304, 5.951773, 14.055646], [-0.000636, 7.138798, 7.031984], [-0.000409, 9.516326, 8.595948], [2.060258, 8.334356, 10.543764], [0.00381, 7.141256, 12.494424], [-0.003304, 9.513105, 14.065469], [8.242122, -0.003915, 7.032356], [8.239211, 2.379475, 8.591534], [10.295095, 1.190319, 10.544368], [8.231539, 0.005064, 12.484169], [8.237482, 2.399416, 14.049675], [6.179373, 3.568535, 7.028272], [6.181974, 5.948564, 8.589199], [8.241398, 4.752275, 10.526389], [6.184008, 3.570927, 12.480443], [6.174819, 5.943473, 14.059348], [4.121311, 7.140585, 7.030423], [4.118942, 9.516936, 8.594426], [6.187039, 8.32649, 10.53655], [4.117342, 7.136236, 12.483334], [4.097631, 9.524834, 14.037877], [8.881061, 1.254979, 17.408894], [10.292131, 2.633567, 19.027731], [8.861801, 1.258969, 20.866422], [6.487774, 3.735909, 17.388213], [7.916627, 5.109865, 18.999132], [6.491421, 3.738317, 20.849519], [5.533371, 0.452701, 17.395495], [6.969397, 1.815265, 19.001829], [5.548773, 0.443049, 20.856238], [4.114972, 6.211717, 17.392299], [5.545224, 7.579088, 19.009486], [4.110958, 6.207129, 20.853304], [3.142207, 2.919915, 17.415625], [4.586661, 4.28867, 19.002958], [3.166944, 2.923086, 20.871403], [-3.972309, 10.345848, 17.426644], [3.639505, 1.001903, 19.021541], [-3.95683, 10.326068, 20.879795], [1.744643, 8.677921, 17.390724], [3.169397, 10.044242, 19.014849], [1.732795, 8.673307, 20.852567], [0.773058, 5.372214, 17.404554], [2.208616, 6.753883, 19.000623], [0.77778, 5.395215, 20.863311], [-0.168141, 2.080241, 17.441637], [1.252413, 3.463942, 19.031608], [-0.17089, 2.093597, 20.890966], [5.0857, 9.50904, 17.422103], [0.313916, 0.16954, 19.044165], [5.063344, 9.490389, 20.87642], [-1.595375, 7.859535, 17.391404], [-0.163455, 9.230733, 18.997175], [-1.587556, 7.859632, 20.852981], [-2.543335, 4.543351, 17.402404], [-1.124038, 5.933453, 19.005196], [-2.550642, 4.566517, 20.861471], [7.450561, 7.041291, 17.396285], [-3.490924, 8.411743, 19.011159], [7.446358, 7.029344, 20.856234]]}}, "notes_on_the_results": {"warnings": ["Whatever its alignment is said to be, the junction has next to no gap, by HSE06's or r²SCAN's edges or at the k-points of the strained stack. Electrons can then cross between the sheets, which the stack's coarse k-mesh counts badly, so the dipole, the barriers and the type of alignment are unreliable."]}, "run_times": ["HSE06 bands of a free sheet in our DFT code, on 12×12 k-points (5 atoms): 28 s on 16 vCPUs (Intel Xeon).", "HSE06 bands of a free sheet with spin–orbit coupling in our DFT code, on 12×12 k-points (5 atoms): 960 s on 16 vCPUs (Intel Xeon).", "r²SCAN bands of a free sheet with spin–orbit coupling in our DFT code, on 24×24 k-points (5 atoms): 79 s on 16 vCPUs (Intel Xeon).", "relaxation in r²SCAN+rVV10, in our DFT code (84 atoms): 166 s on 16 vCPUs (Intel Xeon).", "single point in r²SCAN+rVV10, in our DFT code, 2 runs (45 to 84 atoms): 38 to 39 s each on 16 vCPUs (AMD EPYC, Intel Xeon).", "single point in r²SCAN+rVV10, in our DFT code (39 atoms): 32 s on 8 vCPUs (AMD EPYC)."]}